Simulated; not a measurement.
{"formula": "BaAu4Al4", "space_group": "P4_2/nmc", "property": "electric field gradients and quadrupole couplings", "method": {"name": "r²SCAN", "program": "dft", "known_error": "These runs use's own PAW data, which differ from the ground state's."}, "notes": ["The gradients are for atoms at rest. Vzz is the tensor's principal value of largest size. A coupling is the size of eQVzz/h, for the isotope's tabulated quadrupole moment Q (Stone, IAEA, INDC(NDS)-0833, 2021).", "Spin–orbit coupling is left out, which can move the gradients at and beside Au. In our tests it moved some heavy elements' by next to nothing, and Bi's in Bi₂Se₃ by over half.", "The remaining notes are on the crystal's structure and ground state.", "Another structure of this formula, one from Alexandria in space group I4/m, lies 58 meV per atom below the crystal."], "caution": "Some of these results are doubtful; see the notes after them.", "values": {"sites": {"Ba": {"Vzz_1e21_V_per_m2": -6.85, "asymmetry": 0.0, "isotope": "137Ba", "quadrupole_coupling_size_MHz": 39.1, "highest_NQR_line_MHz": 19.6}, "Au": {"Vzz_1e21_V_per_m2": -16.7, "asymmetry": 0.01, "Vzz_axis": "at 45° to its shortest bond (to Al)", "isotope": "197Au", "quadrupole_coupling_size_MHz": 221, "highest_NQR_line_MHz": 111}, "Al": {"Vzz_1e21_V_per_m2": 0.85, "asymmetry": 0.14, "isotope": "27Al", "quadrupole_coupling_size_MHz": 3.02, "highest_NQR_line_MHz": 0.901}}}, "structure": {"origin_choice": 2, "cell": {"a": 6.459, "c": 8.816}, "sites": [["Ba", "2a", 0.75, 0.25, 0.75], ["Au", "8g", 0.25, 0.0387, 0.572], ["Al", "8g", 0.25, 0.0099, 0.8662]], "relaxed_in": "r²SCAN", "starting_structure": "a calculated one from the Alexandria database"}, "ground_state": {"method": "r²SCAN", "program": "dft", "energy_above_hull_meV_per_atom": 58, "magnetic_order": "none"}, "notes_on_the_results": {"notes": ["Among the atoms of Au, Vzz lies along 4 different directions.", "By Löwdin's projections in the DFT code, Au's d orbitals hold 9.60 electrons, and dxy + dx²−y² − (dxz + dyz)/2 − dz² is +0.06, with z along the axis of Vzz. These counts move charge from anions to cations, so they compare only between sites with like neighbours, and to about 0.03 electron. A positive imbalance makes Vzz more positive, but uneven p orbitals, which aren't counted, often outweigh it.", "The gradient at Au is less sure than the known error says. Those of linear gold(I) were 11 to 38% too small, and those of square-planar gold(III) up to 1.9 mm/s off, most of all where the measured one is near zero.", "At Ba and Al, a coarser mesh of k-points may change the gradient by up to a quarter, or by 0.04 × 10²¹ V/m² where it is small."]}, "run_times": {"this_property": ["r²SCAN single point with electric field gradients (18 atoms, 490 k-points): 1.9 min on 4 vCPUs (Intel Xeon).", "r²SCAN single point with electric field gradients on a coarser k-mesh as a check (18 atoms, 256 k-points): 80 s on 4 vCPUs (Intel Xeon).", "r²SCAN single point (18 atoms, 256 k-points): 16 s on 16 vCPUs (Intel Xeon).", "Together these used 17 vCPU-minutes."]}}